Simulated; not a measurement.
{"formula": "La3Al2RhO9", "space_group": "P-3m1", "property": "effective masses", "method": {"name": "r²SCAN without spin–orbit coupling or phonons, as the bare bands' conductivity masses, averaged over each edge's carriers at 300 K", "program": "The DFT code and BoltzTraP2 26.3.1"}, "notes": ["A carrier's mass is the harmonic mean over directions.", "The distance to the next band is the least at one k-point, among the states within 0.1 eV of the edge.", "Coordinates of k are in the reciprocal axes of the conventional cell.", "The remaining notes are on the crystal's structure and ground state.", "In our tests on compounds of Rh, Ir, Pd, Pt or Au with oxygen or a halogen, the gap in r²SCAN was typically 30 to 50% narrower than HSE06's, which may itself be too wide."], "caution": "Some of these results are doubtful; see the notes after them.", "structure": {"cell": {"a": 5.419, "c": 6.669}, "sites": [["La", "1a", 0, 0, 0], ["La", "2d", "1/3", "2/3", 0.3372], ["Al", "2d", "1/3", "2/3", 0.8431], ["Rh", "1b", 0, 0, 0.5], ["O", "3e", 0.5, 0, 0], ["O", "6i", 0.1722, 0.8278, 0.6757]], "relaxed_in": "r²SCAN", "starting_structure": "a calculated one from the Alexandria database"}, "values": {"electron_mass_mₑ": 1.3, "electron_masses_by_direction_mₑ": {"in the ab plane": 1.1, "along c": 1.9}, "electron_density_of_states_mass_mₑ": 3.1, "effective_density_of_conduction_states_at_300_K_per_cm3": 1.4e+20, "conduction_bottom_at": "L", "distance_to_the_next_conduction_band_eV": 0.0, "hole_mass_mₑ": 3.1, "hole_masses_by_direction_mₑ": {"in the ab plane": 2.9, "along c": 3.5}, "hole_density_of_states_mass_mₑ": 12, "effective_density_of_valence_states_at_300_K_per_cm3": 9.9e+20, "valence_top_at": "near k = (0.25, 0.21, 0.5)", "distance_to_the_next_valence_band_eV": 0.0}, "ground_state": {"method": "r²SCAN", "program": "dft", "energy_above_hull_meV_per_atom": 43, "magnetic_order": "none"}, "notes_on_the_results": {"notes": ["HSE06 puts the conduction bottom at Γ, so the electrons' masses may differ from these."], "on_the_method": {"known_error": "We have no test on bands as narrow as its holes', whose masses depend strongly on the functional, and whose real carriers often hop as small polarons."}}, "run_times": {"this_property": ["r²SCAN single point with band energies, 3 runs (15 atoms, 72 k-points): from 7 s (bands at 10 k-points) to 12 s (bands at 50 k-points) on 4 vCPUs (AMD EPYC), summing to 26 s.", "r²SCAN single point with band energies, 4 runs (15 atoms, 72 k-points): from 9 s (bands at 265 k-points) to 13 s (bands at 320 k-points) on 16 vCPUs (AMD EPYC), summing to 46 s.", "BoltzTraP2, band interpolation and Boltzmann transport (15 atoms, 5 bands, 552 irreducible k-points): 32 s on 4 vCPUs (AMD EPYC).", "Together these used 16 vCPU-minutes."]}}